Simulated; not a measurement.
{"formula": "MgAg3Ga7", "space_group": "P3m1", "property": "electric field gradients and quadrupole couplings", "method": {"name": "r²SCAN", "program": "dft", "known_error": "In our tests on 74 crystals, 83 quadrupole couplings of various elements lay typically 10% from the measured ones, and within 25% four times in five, though small ones can be far off."}, "notes": ["The gradients are for atoms at rest. Vzz is the tensor's principal value of largest size. A coupling is the size of eQVzz/h, for the isotope's tabulated quadrupole moment Q (Stone, IAEA, INDC(NDS)-0833, 2021). A site's number counts its element's sites in the structure's order."], "caution": "Some of these results are doubtful; see the notes after them.", "structure": {"cell": {"a": 5.945, "c": 6.508}, "sites": [["Mg", "1a", 0, 0, 0], ["Ag", "3d", 0.1679, 0.8321, 0.3461], ["Ga", "1b", "1/3", "2/3", 0.6972], ["Ga", "3d", 0.5098, 0.4902, 0.0245], ["Ga", "3d", 0.8206, 0.1794, 0.6595]], "relaxed_in": "r²SCAN", "starting_structure": "a calculated one from the Alexandria database"}, "values": {"sites": {"Mg": {"Vzz_1e21_V_per_m2": -0.84, "asymmetry": 0.0, "isotope": "25Mg", "quadrupole_coupling_size_MHz": 4.06, "highest_NQR_line_MHz": 1.22}, "Ag": {"Vzz_1e21_V_per_m2": -2.77, "asymmetry": 0.68}, "Ga1": {"Vzz_1e21_V_per_m2": -5.23, "asymmetry": 0.0, "Vzz_axis": "along c", "isotope": "69Ga", "quadrupole_coupling_size_MHz": 21.6, "highest_NQR_line_MHz": 10.8}, "Ga2": {"Vzz_1e21_V_per_m2": 2.49, "asymmetry": 0.48, "Vzz_axis": "at 89° to its shortest bond (to Ag)", "isotope": "69Ga", "quadrupole_coupling_size_MHz": 10.3, "highest_NQR_line_MHz": 5.33}, "Ga3": {"Vzz_1e21_V_per_m2": 2.67, "asymmetry": 0.86, "Vzz_axis": "at right angles to c (towards a neighbouring Ga)", "isotope": "69Ga", "quadrupole_coupling_size_MHz": 11.0, "highest_NQR_line_MHz": 6.16}}}, "ground_state": {"method": "r²SCAN", "program": "dft", "energy_above_hull_meV_per_atom": 87, "magnetic_order": "none"}, "notes_on_the_results": {"notes": ["At Ga3, a coarser mesh of k-points changes the gradient by 8%.", "By Löwdin's projections, Ga1's p orbital along the axis of Vzz holds 0.84 electrons, and the two across it 0.64 each on average; Ga2's p orbital along the axis of Vzz holds 0.61 electrons, and the two across it 0.78 each on average; Ga3's p orbital along the axis of Vzz holds 0.63 electrons, and the two across it 0.72 each on average. These counts move charge from anions to cations, so they compare only between sites with like neighbours, and to about 0.03 electron. In our tests such counts followed large changes of a gradient, but not always those of about 10%.", "At Mg and Ag, a coarser mesh of k-points may change the gradient by up to a quarter, or by 0.04 × 10²¹ V/m² where it is small.", "Where the asymmetry is near 1, Vzz's sign and axis say little."]}, "run_times": {"this_property": ["r²SCAN single point with electric field gradients (11 atoms, 1,152 k-points): 14 s on 16 vCPUs (AMD EPYC).", "r²SCAN single point with electric field gradients (11 atoms, 486 k-points): 28 s on 4 vCPUs (AMD EPYC).", "r²SCAN single point (11 atoms, 486 k-points): 33 s on 4 vCPUs (AMD EPYC).", "Together these used 7.8 vCPU-minutes."]}}